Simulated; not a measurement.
{"formula": "NbO2I", "space_group": "Pnma", "property": "Bader charges", "method": {"name": "r²SCAN+rVV10, with Bader's analysis of the density", "program": "our DFT code", "known_error": "In our tests on over 100 crystals, our DFT code's and VASP's mean charges of an element differed by 0.01 e in the median, and by about 0.3 e at most, in perchlorates, where our DFT code's match a calculation with all the electrons."}, "notes": ["Sites are numbered by element in the order of the structure's list, and are given only where an element's atoms differ by 0.05 e or more.", "A Bader charge is not an oxidation state: in a salt it's usually smaller, and in an alloy it also counts how the atoms share the space.", "Our own script averages the atoms' charges, and gives any maximum of the density on a bond between two like atoms of a non-metal or metalloid to those atoms.", "The values leave out spin–orbit coupling.", "The remaining notes are on the crystal's structure and ground state.", "The gap in r²SCAN+rVV10 is typically 20 to 30% too narrow, by our tests."], "values": {"mean_charges_e": {"Nb": 2.68, "O": -1.14, "I": -0.41}, "charges_of_unlike_sites_e": {"O1": -1.1, "O2": -1.18}, "mean_basin_volumes_Å3": {"Nb": 10.0, "O": 13.3, "I": 40.7}}, "structure": {"cell": {"a": 20.953, "b": 3.763, "c": 3.917}, "sites": [["Nb", "4c", 0.0662, 0.25, 0.0473], ["O", "4c", 0.0723, 0.25, 0.5041], ["O", "4c", 0.4679, 0.25, 0.4948], ["I", "4c", 0.3251, 0.25, 0.4984]], "relaxed_in": "r²SCAN+rVV10", "starting_structure": "a calculated one from the Materials Project"}, "ground_state": {"method": "r²SCAN+rVV10", "program": "our DFT code", "energy_above_hull_meV_per_atom": 0, "magnetic_order": "none"}, "run_times": {"this_property": ["Our DFT code, r²SCAN+rVV10 single point with Bader charges (16 atoms, 128 k-points): 39 s on 4 vCPUs (AMD EPYC)."]}}